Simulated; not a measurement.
{"formula": "CaAgGe2O6", "space_group": "C2/c", "property": "surface energy and band edges", "of": {"face": "(1 1 0)", "termination": "O, with Ca at 0.43 Å beneath it as cut"}, "method": {"name": "r²SCAN on a slab, with HSE06 for the band edges that are marked so", "program": "dft", "known_error": "Magnets with a gap are untested, and on ten faces of other crystals ionisation energies were on average 0.8 eV too low in r²SCAN and 0.4 eV off in HSE06, and up to 1.7 and 1.1 too low."}, "notes": ["The slab was started in the crystal's magnetic order, and no other was tried at the face.", "The moments are sizes, for each element's outermost atoms, however deep those lie. Each is within a sphere whose radius is about 0.4 of its atom's shortest bond, so a change in that bond at the face changes the value by that alone.", "The cut breaks 10.1 Ca–O (2.30 to 2.37 Å) and 5.1 Ag–O (2.39 Å) bonds per nm², for the two new faces together.", "The slab's atoms weren't shaken in DFT, so any distortion that orders the orbitals at the face may have been missed. In our tests with a U on six faces whose ions have a choice of orbitals, shaking lowered two surface energies, by 12 and 23%.", "The slab is bare and stoichiometric. A learned potential (PET-OMat) chose its cut and starting positions, from which r²SCAN relaxed it, with its middle held. A reconstruction may have been missed.", "The remaining notes are on the crystal's structure and ground state.", "r²SCAN can choose the wrong magnetic order, or give one to a crystal that really has none."], "caution": "The crystal's structure or ground state is in some doubt; see the notes after the results.", "structure": {"cell": {"a": 10.498, "b": 9.696, "c": 5.679, "beta": 108.54}, "sites": [["Ag", "4e", 0, 0.2271, 0.25], ["Ca", "4e", 0, 0.6016, 0.25], ["Ge", "8f", 0.2013, 0.0835, 0.7215], ["O", "8f", 0.1249, 0.4154, 0.1628], ["O", "8f", 0.1257, 0.2413, 0.6181], ["O", "8f", 0.1372, 0.0279, 0.9611]], "relaxed_in": "r²SCAN", "starting_structure": "a calculated one from the Alexandria database", "slab": {"atoms": 120, "thickness_A": 20.8, "surface_cell": {"a": 8.02, "b": 10.11, "gamma": 103.4}}}, "values": {"surface_energy_J_per_m2": 0.63, "ionisation_energy_eV": 6.21, "electron_affinity_eV": 5.45, "ionisation_energy_hse06_eV": 7.14, "electron_affinity_hse06_eV": 5.13, "gap_at_face_eV": 0.76, "tensile_surface_stress_averaged_over_directions_N_per_m": 0.9, "outer_atoms_move_out_from_slab_middle_A": {"O": 0.12}, "moment_within_spheres_of_topmost_atoms_μB": {"Ag": 0.42}, "their_moment_within_spheres_in_the_crystal_μB": {"Ag": 0.42}}, "ground_state": {"method": "r²SCAN", "program": "dft", "energy_above_hull_meV_per_atom": 67, "magnetic_order": "antiferromagnetic", "kind_of_order_is_decided_in_this_method": false}, "notes_on_the_results": {"notes": ["The remaining notes are on the crystal's structure and ground state.", "The magnetic order is undecided, since the lowest states are too close to rank with confidence.", "The gap depends on the order: in r²SCAN and on the same k-points, another state, with a net moment of 1.0 μB per formula unit, has a gap that is 0.15 eV narrower.", "Without a U, the gap in r²SCAN of a compound with moments on an open d shell can be several times too narrow."]}, "run_times": {"this_property": ["The learned potential PET-OMat, first guess at the structure, which DFT may not use (40 atoms): 12 s on 4 vCPUs (Intel Xeon).", "The learned potential PET-OMat, screening and relaxations of candidate slabs, 6 runs: from 10 s (at most 96 atoms) to 27 min (at most 200 atoms, 8 faces) on 16 vCPUs (AMD EPYC), summing to 52 min.", "r²SCAN relaxation in a fixed cell, 6 runs (spin-polarised, cell with vacuum): from 92 s (80 atoms, 9 k-points, 7 steps) to 8.3 min (200 atoms, 4 k-points, 9 steps) on 16 vCPUs (AMD EPYC), summing to 21 min.", "r²SCAN single point, 11 runs (spin-polarised): from 33 s (40 atoms, 63 k-points) to 5.2 min (200 atoms, 9 k-points, cell with vacuum) on 16 vCPUs, summing to 22 min.", "r²SCAN single point with band energies, 5 runs (spin-polarised): from 15 s (40 atoms, 18 k-points, bands at 1 k-point) to 13 min (200 atoms, 9 k-points, bands at 14 k-points, cell with vacuum) on 16 vCPUs (AMD EPYC), summing to 25 min.", "HSE06 single point with band energies (40 atoms, 18 k-points, bands at 4 k-points, spin-polarised): 2.1 min on 32 vCPUs (Intel Xeon).", "HSE06 single point, 2 runs (4 k-points, spin-polarised, cell with vacuum): 3.9 min (80 atoms) and 12 min (120 atoms) on 16 vCPUs (AMD EPYC).", "Together these used 37 vCPU-hours.", "These runs were for 3 cuts of its faces together."]}}